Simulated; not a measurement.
{"formula": "Fe3O4", "space_group": "Fd-3m", "property": "sound speeds, the Debye temperature, and rough estimates of the thermal conductivity", "method": {"name": "Christoffel's equation for sound, starting from the crystal as relaxed in RPBE", "program": "dft", "run_in": "RPBE", "by_quantity": ["Debye temperature, longitudinal speed of sound, transverse speed of sound: RPBE, from the elastic constants"], "in_general": "The elastic constants, from strained cells in the ground state's own method, give the speeds and the Debye temperature. Cahill's model gives the conductivity of a glass, and Slack's formula a rough one for the crystal, with no scattering calculated and the anharmonicity guessed from Poisson's ratio. In our test on 51 measured crystals, with r²SCAN's elastic constants, Slack's was typically off by a factor of 2.6, either way. The ground state's own program gives the stresses. Our own scripts fit the elastic constants to them, and apply the published formulas.", "caveats": ["The ground state's runs didn't search the filling of the open d or f shell, so a state of lower energy, perhaps with a gap, may have been missed."]}, "structure": {"origin_choice": 2, "cell": {"a": 8.482}, "sites": [["Fe", "8a", 0.125, 0.125, 0.125], ["Fe", "16d", 0.5, 0.5, 0.5], ["O", "32e", 0.2545, 0.2545, 0.2545]], "relaxed_in": "RPBE", "starting_structure": "a measured one from the Crystallography Open Database"}, "values": {"longitudinal_sound_speed_of_a_polycrystal_in_km/s": 6.65, "shear_sound_speed_of_a_polycrystal_in_km/s": 3.16, "Debye_mean_of_the_sound_speeds_in_km/s": 3.55, "highest_sound_speed_in_any_direction_in_km/s": 6.77, "lowest_sound_speed_in_any_direction_in_km/s": 2.9, "acoustic_impedance_of_a_polycrystal_in_MRayl": 33.5, "Debye_temperature_from_the_elastic_constants_in_K": 477, "least_lattice_thermal_conductivity_at_300_K_by_Cahill's_model_in_W/(m_K)": 1.2, "lattice_thermal_conductivity_at_300_K_by_Slack's_formula_in_W/(m_K)": null}, "notes_on_the_results": {"notes": ["Sound, from the elastic constants by the DFT code's RPBE: in a polycrystal 6.65 km/s lengthwise and 3.16 in shear, from a bulk modulus of 156 GPa, a shear modulus of 50.4 GPa and a density of 5.04 g/cm³. Its acoustic impedance is 33.5 MRayl.", "The three waves' speeds in km/s are 6.49, 3.35 and 3.35 along a. Over all directions they range from 2.90 to 6.77.", "Debye temperature: 477 K, from a mean speed of 3.55 km/s, which is over the single crystal's directions and weights the slowest waves most.", "Cahill's model gives 1.20 W/(m K) at 300 K for the conductivity that its lattice would have as a glass, which is roughly the least that it could have.", "In RPBE it is a metal, whose electrons carry and scatter heat, so Slack's estimate is left out."]}, "run_times": {"this_calculation": ["RPBE relaxation in a fixed cell for the elastic constants, 3 runs (14 atoms, 12×12×12 k-mesh, spin-polarised): from 13 s (1 step) to 3.2 min (5 steps) on 16 vCPUs (AMD EPYC), summing to 6.3 min."]}}